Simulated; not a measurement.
{"formula": "YMgSb2", "space_group": "P4/nmm", "property": "Mössbauer parameters", "of": {"nucleus": "121Sb"}, "method": {"name": "r²SCAN+rVV10", "program": "dft", "known_error": "In our tests its isomer shifts missed 16 measured ones by 0.5 mm/s on average, and its quadrupole couplings missed 83 measured ones of various elements, three of them Sb's, by 10% in the median."}, "notes": ["The parameters are for atoms at rest. Velocities are for the γ ray of 37.13 keV. The coupling is eQVzz, for the ground level's tabulated quadrupole moment Q of −543 mb (Stone, IAEA, INDC(NDS)-0833, 2021). A site's number counts its element's sites in the structure's order.", "The hyperfine field rests on the calculated magnetic order, leaves out its orbital and dipolar parts, and isn't given as a value. At Sb in Pd₂MnSb it was 15% too large (Phys. Rev. C 13, OSTI 7362589).", "The isomer shift is against InSb, from the density at the nucleus by a straight line that is fitted to the measured shifts of 16 sites. In our tests that line put InSb itself at +0.47 mm/s, and not at zero. How well it ranks similar crystals hasn't been tested.", "Spin–orbit coupling is left out, which can move the gradients at and beside Sb. In our tests it moved some heavy elements' by next to nothing, and Bi's in Bi₂Se₃ by over half.", "The gradients are those of the magnetic state, whose order, uneven filling of the orbitals or slight distortion can give a site a gradient or an asymmetry that the structure's symmetry forbids.", "The remaining notes are on the crystal's structure and ground state.", "r²SCAN+rVV10 can give a metal moments that are too large, or that the real one lacks, and can choose the wrong order."], "caution": "The crystal's structure or ground state is in some doubt; see the notes after the results.", "values": {"sites": {"Sb1": {"isomer_shift_mm_per_s": -0.77, "quadrupole_coupling_mm_per_s": 13.86, "Vzz_1e21_V_per_m2": -31.6, "asymmetry": 0, "Vzz_axis": "along c", "contact_hyperfine_field_T": null}, "Sb2": {"isomer_shift_mm_per_s": 0.95, "quadrupole_coupling_mm_per_s": -2.08, "Vzz_1e21_V_per_m2": 4.75, "asymmetry": 0, "Vzz_axis": "along c", "contact_hyperfine_field_T": null}}, "mean_isomer_shift_mm_per_s": 0.09}, "structure": {"origin_choice": 2, "cell": {"a": 4.342, "c": 10.851}, "sites": [["Y", "2c", 0.25, 0.25, 0.2846], ["Mg", "2a", 0.75, 0.25, 0], ["Sb", "2b", 0.75, 0.25, 0.5], ["Sb", "2c", 0.25, 0.25, 0.8201]], "relaxed_in": "r²SCAN+rVV10", "starting_structure": "a calculated one from the Alexandria database"}, "ground_state": {"method": "r²SCAN+rVV10", "program": "dft", "energy_above_hull_meV_per_atom": 123, "magnetic_order": "ferromagnetic", "kind_of_order_is_decided_in_this_method": false}, "notes_on_the_results": {"notes": ["At Sb1 the calculation gives a contact hyperfine field of −2.3 T, counted as positive along the crystal's net spin moment.", "At Sb2 the calculation gives a contact hyperfine field of +13.0 T, counted as positive along the crystal's net spin moment.", "By Löwdin's projections, Sb1's valence shell holds 1.64 s and 3.47 p electrons, of which the p orbital along the axis of Vzz holds 1.39 electrons, and the two across it 1.04 each on average; Sb2's valence shell holds 1.67 s and 4.35 p electrons, of which the p orbital along the axis of Vzz holds 1.45 electrons, and the two across it 1.45 each on average. These counts move charge from anions to cations, so they compare only between sites with like neighbours, and to about 0.03 electron. In our tests such counts followed large changes of a gradient, but not always those of about 10%. In a few test crystals an s electron was worth about −19 mm/s of shift, and a p electron +1.", "The remaining notes are on the crystal's structure and ground state.", "The magnetic order is undecided, since a rougher run with opposed spins, which are slight within the atomic spheres, ended near or below parallel spins and wasn't followed up."]}, "run_times": {"this_property": ["r²SCAN+rVV10 single point with electric field gradients, 2 runs (8 atoms, spin-polarised): 41 s (968 k-points) and 43 s (1,960 k-points) on 16 vCPUs (AMD EPYC).", "r²SCAN+rVV10 single point (8 atoms, 432 k-points, spin-polarised): 29 s on 16 vCPUs (AMD EPYC).", "Together these used 30 vCPU-minutes."]}}